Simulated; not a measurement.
{"about": "The threshold displacement energy is the least kinetic energy that one atom of a crystal has to be given for a defect to be left behind. It decides which ions and electrons damage the crystal in plasma etching, ion implantation and electron microscopy, and it depends strongly on the direction of the kick.", "case": "As, bonded to 4 Al, in AlAs (zinc blende structure), kicked in one direction (random direction 3, along [0.32 −0.48 1], 26° from pointing at a bonded neighbour)", "series": ["Displacing As, bonded to 4 Al, in AlAs (zinc blende structure), as the kick's direction (indexed in cubic axes) changes", "Displacing an atom X, bonded to 4 A, in crystals AX of the zinc blende structure, with the kick's direction fixed (random direction 3, along [0.32 −0.48 1], 26° from pointing at a bonded neighbour), as the crystal changes"], "method": "Born–Oppenheimer molecular dynamics in r²SCAN, in VASP (plane waves to 300 eV, the PAW files Al, As, one mean-value k-point, no spin, and Gaussian smearing of 0.1 eV), in a cell of 144 atoms at the lattice constants of r²SCAN. One atom of the relaxed crystal is given the kick, and our own velocity Verlet integrator moves the atoms on VASP's forces. Friction on the half of the atoms that lie farthest from the kick stands in for the rest of the crystal. A trajectory ends once every atom is back on a site of its own element, though not necessarily its first one, or once the damage has stopped changing. What is left is then relaxed, and counts as damage if an atom is still out of place and the cell lies over 0.5 eV above the perfect one. The kick is raised in strides of 20%, or more while no atom gets far, and the first stride that leaves damage is halved. Where an atom first went over 1.8 bonds and came back, at under two thirds of the threshold, the kicks 9.5% on either side are tried too.", "limits": "The nuclei are classical and start at rest, with no thermal or zero-point motion, which would blur the threshold. The electrons stay in their lowest state without spin, so excited states and doping play no part. The cell as a whole is neutral, though a vacancy and an interstitial in it can take opposite charges. Damage counts as lasting if it's still there at the end, however small the barrier to its healing, so much of it may not survive at room temperature. A stronger kick doesn't always leave more damage, and a narrow window of damage can be missed between the kicks that were tried, or below them.", "tests_of_the_method": "The cell's size, the friction and the rules for ending a trajectory were tested without DFT, on 180 thresholds in eight classical models of Si, diamond, SiC, GaN, CdTe, quartz and MgO, against longer runs in cells of about 4,000 atoms with no friction, and with the damage relaxed in both. Of the thresholds for any damage, 60% were the same and 86% within 20%, but 8% differed by over a factor of 1.5, and those for a vacancy and an interstitial did about as well. In the same models a search in steps of 9.5% found a lower window of damage in a tenth of the cases, a median 30% lower. The PAW files' errors at short range are from two free atoms' energy in r²SCAN, in VASP at 400 eV, less that with all electrons, in PySCF. Of 24 relaxed vacancy–interstitial pairs that were drawn at random (in Al2O3, AlN, GaAs, Ge, MgO, Si3N4, SiC, SiGe, SiO2), and run for 0.5 ps at about 250 K, 24 lasted. ", "lab_check": "In tetrahedral semiconductors this method passed its check against measurements. It sets r²SCAN's least threshold for a vacancy and an interstitial, over 10 to 16 directions, against one study's least threshold for each atom, as measured by irradiation with electrons: Si in Si, 10.4 against 12.9 eV (−19%, Loferski and Rappaport, Phys. Rev. 111, 432 (1958)); Ge in Ge, 9.52 against 14.5 eV (−34%, Loferski and Rappaport, Phys. Rev. 111, 432 (1958)); C in diamond, 31.1 against 35 eV (−11%, Phys. Rev. B 14, 3690 (1976)); C in SiC (3C), 18 against 21 eV (−14%, Limoge, C. R. Physique 9, 370 (2008)); As in GaAs, 10.4 against 10 eV (+4%, Barry et al., IEEE Trans. Nucl. Sci. 37, 1726 (1990)); P in InP, 10.4 against 8 eV (+30%, Massarani and Bourgoin, Phys. Rev. B 34, 2470 (1986)); Ga in GaN, 23.7 against 19 eV (+25%, IEEE Trans. Nucl. Sci. (2002)). The median error is 19%, against a pass mark of 25%. Of the 13 pairs whose measured values differ by a factor of 1.5 or more, 11 are in the right order, against a mark of 80%, and the error in their log ratios is 32% of those ratios' size, against a mark of 50%. Our rule for an empty site was changed after InP's first results had been seen. That is 7 of the 14 atoms that were planned, and the rest were left out for their cost and their little use in chips. Indium in InP wasn't among them, as its two measurements disagree (3 to 4 eV, and 6.7), but our 10.4 eV is at least 55% over both, and with 6.7 the pairs' order would just miss its mark. Our damage may be among any element and has to last only a picosecond or less, whereas a measurement is put down to one element, and sees only defects that last far longer.", "crystal_in_r²SCAN": {"name": "AlAs (zinc blende structure)", "axes_in_which_directions_are_indexed_Å": {"a": [5.676, 0.0, 0.0], "b": [0.0, 5.676, 0.0], "c": [0.0, 0.0, 5.676]}, "volume_per_atom_Å³": 22.86, "masses_Da": {"Al": 26.98, "As": 74.92}, "shortest_distance_between_the_supercell's_images_Å": 16.5, "the_struck_atom's_bonds_Å": {"Al": [2.46, 2.46, 2.46, 2.46]}, "the_struck_atom's_Bader_charge": -1.98, "mean_Bader_charges": {"Al": 1.98, "As": -1.98}}, "direction": {"name": "random direction 3, along [0.32 −0.48 1], 26° from pointing at a bonded neighbour", "unit_vector": [0.275, -0.418, 0.866], "atoms_near_its_line": [{"element": "Al", "ahead_Å": 0.25, "aside_Å": 2.45}, {"element": "Al", "ahead_Å": 2.21, "aside_Å": 1.07}, {"element": "As", "ahead_Å": 3.24, "aside_Å": 2.37}, {"element": "As", "ahead_Å": 3.64, "aside_Å": 1.68}]}, "threshold_displacement_energy_in_r²SCAN": {"for_any_lasting_damage": {"eV": 18.0, "between_eV": [17.2, 18.8]}, "for_a_vacancy_and_an_interstitial": {"eV": 18.0, "between_eV": [17.2, 18.8]}, "about": "Each is the middle of the two kicks that it lies between. The second needs an empty site: one that is left over when as many sites as possible are each given an atom of their own, within 0.8 of their shortest bond, or 0.65 for an atom of another element that has a nearer site. The second is usually sought up to three times the first, or 153 eV. The first also counts switched bonds and swapped atoms, if they cost over 0.5 eV. Either counts damage among any of the crystal's elements, and not only the struck one."}, "kicks_tried_in_r²SCAN": [{"kick_eV": 6.91, "outcome": "no damage: the crystal healed", "farthest_move_of_the_struck_atom_Å": 1.31, "most_kinetic_energy_of_another_atom_eV": 2.3, "fs": 189, "steps": 51, "drift_in_energy_as_percent_of_the_kick": 0.3}, {"kick_eV": 8.29, "outcome": "no damage: the crystal healed", "farthest_move_of_the_struck_atom_Å": 1.5, "most_kinetic_energy_of_another_atom_eV": 2.7, "fs": 208, "steps": 58, "drift_in_energy_as_percent_of_the_kick": 0.1}, {"kick_eV": 9.95, "outcome": "no damage: the crystal healed", "farthest_move_of_the_struck_atom_Å": 1.74, "most_kinetic_energy_of_another_atom_eV": 3.2, "fs": 214, "steps": 62, "drift_in_energy_as_percent_of_the_kick": 0.2}, {"kick_eV": 11.9, "outcome": "no damage: the crystal healed", "farthest_move_of_the_struck_atom_Å": 2.15, "most_kinetic_energy_of_another_atom_eV": 3.9, "fs": 388, "steps": 100, "drift_in_energy_as_percent_of_the_kick": 0.5}, {"kick_eV": 14.3, "outcome": "no damage: the crystal healed", "farthest_move_of_the_struck_atom_Å": 3.01, "most_kinetic_energy_of_another_atom_eV": 4.7, "fs": 408, "steps": 104, "drift_in_energy_as_percent_of_the_kick": 0.4}, {"kick_eV": 17.2, "outcome": "no damage: the crystal healed", "farthest_move_of_the_struck_atom_Å": 3.62, "most_kinetic_energy_of_another_atom_eV": 5.6, "fs": 432, "steps": 117, "drift_in_energy_as_percent_of_the_kick": 0.4}, {"kick_eV": 18.8, "outcome": "damage (empty sites: 1 Al; atoms between sites or sharing one: 1 Al)", "farthest_move_of_the_struck_atom_Å": 4.1, "most_kinetic_energy_of_another_atom_eV": 6.1, "stored_energy_eV": 5.43, "fs": 1090, "steps": 249, "drift_in_energy_as_percent_of_the_kick": -0.7}, {"kick_eV": 20.6, "outcome": "damage (empty sites: 1 Al; atoms between sites or sharing one: 1 Al)", "farthest_move_of_the_struck_atom_Å": 4.47, "most_kinetic_energy_of_another_atom_eV": 6.7, "stored_energy_eV": 5.43, "fs": 940, "steps": 219, "drift_in_energy_as_percent_of_the_kick": -0.8}], "course_of_the_weakest_damaging_kick_in_r²SCAN": {"kick_eV": 18.8, "columns": ["fs", "the struck atom's distance from its site, Å", "its kinetic energy, eV", "the cell's potential energy, eV"], "rows": [[6.19, 0.43, 17.54, 1.22], [7.87, 0.54, 16.69, 2.01], [13.22, 0.87, 12.72, 4.92], [19.52, 1.19, 8.63, 5.54], [26.78, 1.5, 6.62, 5.75], [41.0, 2.01, 4.8, 8.27], [59.64, 2.62, 3.89, 10.86], [90.49, 3.36, 1.21, 14.1], [134.32, 3.85, 0.51, 15.35], [202.5, 4.1, 0.19, 15.2], [299.89, 3.19, 1.33, 13.59], [450.99, 0.36, 1.98, 9.41], [676.29, 0.96, 0.75, 9.55], [1012.3, 0.37, 0.05, 8.87]], "highest_potential_energy": {"eV": 15.75, "as_percent_of_the_kick": 84, "fs": 168.4, "the_struck_atom's_distance_from_its_site_Å": 4.05}, "most_kinetic_energy_of_another_atom": {"element": "Al", "eV": 6.1, "fs": 26.8}, "closest_approaches_Å": {"Al–Al": 2.4, "Al–As": 1.83, "As–As": 2.14}, "error_of_the_PAW_files_for_two_free_atoms_that_close_as_percent_of_the_kick": {"Al–As": 0.0, "As–As": -0.1}}, "what_it_leaves_in_r²SCAN": {"kick_eV": 18.8, "the_struck_atom_ends": "on its own site, 0.2 Å from its start", "empty_sites": [{"element": "Al", "from_the_struck_atom's_site_Å": 2.46}], "atoms_out_of_place": 1, "those_atoms": [{"atom": "another Al (number 56)", "moved_Å": 4.82, "nearest_site": "As", "from_that_site_Å": 2.42, "from_the_nearest_empty_site_or_its_periodic_image_Å": 4.82, "neighbours_Å": [["As", 2.44], ["As", 2.44], ["As", 2.44], ["As", 2.5], ["Al", 3.0], ["Al", 3.01], ["Al", 3.01]]}], "atoms_that_took_a_like_atom's_site": 0, "stored_energy_eV": 5.43, "stored_as_percent_of_the_kick": 29}, "energies_by_method": {"about": "Single points in VASP, without spin, on the r²SCAN structures from the kick of 18.8 eV, each less the perfect cell's energy in the same method. They show how far the methods agree on the energies behind the threshold, and aren't thresholds themselves.", "potential_energy_of_its_highest_frame": {"r²SCAN": {"eV": 15.75}, "PBEsol": {"eV": 13.26, "percent_over_r²SCAN": -15.8}, "RPBE": {"eV": 13.83, "percent_over_r²SCAN": -12.2}, "HSE06": {"eV": 15.68, "percent_over_r²SCAN": -0.5}, "with_other_settings": {"r²SCAN on four k-points": {"eV": 15.73, "percent_over_r²SCAN": -0.1}, "r²SCAN at 500 eV, with the PAW files Al_GW, As_GW": {"eV": 15.77, "percent_over_r²SCAN": 0.1}}, "the_methods_agree_on_its_sign": true}, "energy_stored_in_the_relaxed_damage": {"r²SCAN": {"eV": 5.43}, "PBEsol": {"eV": 4.61, "percent_over_r²SCAN": -15.1}, "RPBE": {"eV": 4.7, "percent_over_r²SCAN": -13.5}, "HSE06": {"eV": 5.48, "percent_over_r²SCAN": 0.8}, "with_other_settings": {"r²SCAN on four k-points": {"eV": 5.45, "percent_over_r²SCAN": 0.3}, "r²SCAN at 500 eV, with the PAW files Al_GW, As_GW": {"eV": 5.48, "percent_over_r²SCAN": 0.8}}, "the_methods_agree_on_its_sign": true}, "spin": "In r²SCAN, a start from parallel moments on the atoms around the damage finds no lower state with spin."}, "projectiles_from_r²SCAN's_threshold_for_any_damage": {"about": "The least energy with which each could hand a free atom of this element 18.0 eV, in one head-on collision. These aren't a real ion's thresholds: it loses energy on its way in and pushes on several atoms at once, but in a compound can hand on more by way of another element's atom.", "ions_eV": {"H": 344.0, "He": 93.5, "B": 40.8, "F": 27.9, "Ar": 19.8, "As": 18.0, "Xe": 19.5}, "electron_keV": 432.0}, "structures": {"about": "Lengths are in Å, positions are Cartesian, and atoms are counted from 0.", "primitive_cell": {"symbols": ["Al", "As"], "cell": [[0.0, 2.8381, 2.8381], [2.8381, 0.0, 2.8381], [2.8381, 2.8381, 0.0]], "positions": [[0.0, 0.0, 0.0], [1.4191, 1.4191, 1.4191]]}, "struck_atom_of_the_primitive_cell": 1, "supercell_in_primitive_vectors": [[-5, 2, 2], [-2, 5, -1], [2, 1, -5]], "struck_atom_of_the_supercell": {"number": 1, "starts_at": [15.61, -9.933, -1.419]}, "supercell_after_the_kick_of_18.8_eV": {"symbols": ["Al", "As", "Al", "As", "Al", "As", "Al", "As", "Al", "As", "Al", "As", "Al", "As", "Al", "As", "Al", "As", "Al", "As", "Al", "As", "Al", "As", "Al", "As", "Al", "As", "Al", "As", "Al", "As", "Al", "As", "Al", "As", "Al", "As", "Al", "As", "Al", "As", "Al", "As", "Al", "As", "Al", "As", "Al", "As", "Al", "As", "Al", "As", "Al", "As", "Al", "As", "Al", "As", "Al", "As", "Al", "As", "Al", "As", "Al", "As", "Al", "As", "Al", "As", "Al", "As", "Al", "As", "Al", "As", "Al", "As", "Al", "As", "Al", "As", "Al", "As", "Al", "As", "Al", "As", "Al", "As", "Al", "As", "Al", "As", "Al", "As", "Al", "As", "Al", "As", "Al", "As", "Al", "As", "Al", "As", "Al", "As", "Al", "As", "Al", "As", "Al", "As", "Al", "As", "Al", "As", "Al", "As", "Al", "As", "Al", "As", "Al", "As", "Al", "As", "Al", "As", "Al", "As", "Al", "As", "Al", "As", "Al", "As", "Al", "As", "Al", "As"], "cell": [[11.3525, -8.5144, -8.5144], [11.3525, -8.5144, 8.5144], [-11.3525, -8.5144, 8.5144]], "positions": [[14.26, -11.27, -2.76], [15.72, -10.05, -1.3], [14.23, -14.11, 0.09], [15.73, -12.61, 1.26], [14.15, -17.02, 2.84], [15.59, -15.63, 4.28], [16.77, -14.12, 2.77], [18.43, -12.75, 4.23], [14.19, -19.86, 5.66], [15.6, -18.45, 7.1], [8.49, -8.63, -5.71], [9.9, -7.06, -4.29], [8.53, -11.37, -2.84], [9.92, -9.93, -1.42], [11.43, -8.58, -2.78], [12.77, -7.08, -1.42], [8.52, -14.19, 0.01], [9.94, -12.77, 1.42], [11.39, -11.36, 0.0], [12.8, -9.93, 1.4], [8.49, -17.05, 2.86], [9.92, -15.61, 4.26], [11.35, -14.19, 2.84], [12.77, -12.76, 4.25], [14.23, -11.44, 2.76], [15.6, -9.93, 4.2], [8.44, -19.95, 5.72], [9.87, -18.44, 7.09], [11.32, -17.04, 5.68], [12.75, -15.61, 7.1], [14.15, -14.19, 5.67], [15.6, -12.79, 7.09], [8.45, -22.64, 8.25], [9.91, -21.26, 9.91], [5.66, -8.52, -2.83], [7.07, -7.11, -1.4], [2.86, -14.18, -0.02], [4.27, -12.77, 1.42], [5.68, -11.35, 0.0], [7.1, -9.93, 1.42], [8.53, -8.51, 0.02], [9.94, -7.1, 1.42], [2.86, -17.02, 2.85], [4.28, -15.62, 4.26], [5.68, -14.2, 2.84], [7.1, -12.77, 4.26], [8.52, -11.36, 2.84], [9.94, -9.93, 4.25], [11.38, -8.54, 2.82], [12.78, -7.1, 4.24], [5.6, -17.1, 5.75], [7.09, -15.64, 7.1], [8.49, -14.22, 5.7], [9.93, -12.78, 7.09], [11.35, -11.36, 5.67], [12.78, -9.94, 7.08], [8.46, -22.65, 11.29], [6.94, -18.57, 9.77], [8.44, -17.08, 8.6], [9.93, -15.61, 9.93], [0.05, -11.25, -0.1], [1.41, -9.93, 1.43], [2.83, -8.5, 0.0], [4.25, -7.09, 1.43], [5.67, -5.67, 0.02], [7.09, -4.25, 1.43], [0.12, -14.16, 2.8], [1.44, -12.75, 4.27], [2.86, -11.34, 2.83], [4.26, -9.92, 4.26], [5.68, -8.5, 2.84], [7.08, -7.08, 4.26], [2.86, -14.21, 5.67], [4.26, -12.77, 7.1], [5.67, -11.36, 5.67], [7.11, -9.93, 7.09], [8.51, -8.51, 5.64], [9.96, -7.12, 7.07], [2.91, -17.1, 8.43], [4.25, -15.64, 9.92], [5.68, -14.23, 8.51], [7.09, -12.79, 9.93], [8.5, -11.38, 8.51], [9.95, -9.95, 9.91], [5.75, -17.08, 11.27], [7.08, -15.61, 12.76], [-0.01, -5.67, 0.01], [1.43, -4.26, 1.42], [2.84, -2.83, 0.0], [4.27, -1.42, 1.42], [-2.9, -11.09, 2.77], [-1.39, -9.91, 4.28], [0.0, -8.47, 2.84], [1.43, -7.08, 4.26], [2.86, -5.65, 2.87], [4.26, -4.24, 4.29], [-2.87, -14.15, 5.79], [-1.4, -12.74, 7.12], [0.01, -11.33, 5.69], [1.43, -9.92, 7.1], [2.85, -8.49, 5.68], [4.25, -7.03, 7.09], [5.76, -5.6, 5.73], [6.94, -4.1, 7.22], [0.0, -14.19, 8.53], [1.43, -12.77, 9.93], [2.84, -11.36, 8.51], [4.25, -9.93, 9.95], [5.58, -8.57, 8.41], [7.07, -7.07, 9.91], [2.86, -14.22, 11.32], [4.25, -12.78, 12.77], [5.67, -11.38, 11.34], [7.08, -9.95, 12.79], [2.85, -17.04, 14.16], [4.26, -15.61, 15.59], [0.01, -0.01, -0.02], [1.44, 1.4, 1.4], [-2.83, -5.68, 2.84], [-1.41, -4.26, 4.26], [0.01, -2.85, 2.84], [1.42, -1.42, 4.24], [-5.77, -11.26, 5.72], [-4.25, -9.93, 7.09], [-2.84, -8.48, 5.67], [-1.41, -7.08, 7.1], [0.03, -5.66, 5.7], [1.45, -4.24, 7.09], [-2.85, -11.34, 8.54], [-1.43, -9.93, 9.94], [-0.01, -8.51, 8.52], [1.41, -7.09, 9.92], [-2.83, -14.19, 11.36], [-1.43, -12.76, 12.77], [-0.01, -11.36, 11.35], [1.4, -9.94, 12.77], [0.0, -14.2, 14.15], [1.41, -12.79, 15.6], [-5.67, -5.68, 5.67], [-4.26, -4.26, 7.1], [-5.68, -8.5, 8.52], [-4.25, -7.1, 9.93], [-5.68, -11.35, 11.39], [-4.27, -9.94, 12.8]]}}, "run_times": ["r²SCAN relaxation of the crystal's own cell in VASP (2 atoms): 82 s on 16 vCPUs (AMD EPYC).", "r²SCAN relaxation in VASP (144 atoms): 233 s on 32 vCPUs (Intel Xeon).", "a leg of a r²SCAN trajectory in VASP, 10 runs (144 atoms): 1,808 to 3,643 s each on 32 vCPUs (AMD EPYC, Intel Xeon).", "r²SCAN relaxation after a trajectory, in VASP, 2 runs (144 atoms): 267 to 341 s each on 32 vCPUs (AMD EPYC, Intel Xeon).", "single points in VASP (r²SCAN, PBEsol, RPBE), 3 runs (144 atoms): 139 to 230 s each on 32 vCPUs (AMD EPYC).", "single point in VASP (r²SCAN), 7 runs (144 atoms): 163 to 392 s each on 32 vCPUs (AMD EPYC, Intel Xeon).", "single points in VASP (r²SCAN, HSE06), 3 runs (144 atoms): 932 to 1,118 s each on 32 vCPUs (AMD EPYC, Intel Xeon).", "r²SCAN single point in VASP, with Bader's charges by critic2 (144 atoms): 220 s on 32 vCPUs (AMD EPYC)."]}